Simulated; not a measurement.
{"formula": "Ba2(TeO2)(TeO3)", "space_group": "Pm", "property": "infrared spectrum", "method": {"name": "r²SCAN, from the harmonic vibrations at Γ and the Born charges", "program": "dft", "known_error": "In our tests of r²SCAN on 200 measured infrared and Raman lines of 41 crystals, half of the frequencies were within 1.6% and nine in ten within 7%, soft ones worst, but no intensity was compared with a measurement."}, "notes": ["By symmetry, the optical modes are 14A′ + 10A″, seen in both Raman and infrared spectra.", "Only a few kinds of bond are examined in naming a mode's motion, so it may also stretch others.", "The lines are at their harmonic, transverse frequencies. Stability away from Γ wasn't calculated. Intensities are areas, averaged over directions and for a mole of the formula as it's written. A relative one has the largest as 100. Brackets give the direction of the field that is absorbed. Only the main shares of the kinetic energy are given.", "The values leave out spin–orbit coupling."], "caution": "Some of these results are doubtful; see the notes after them.", "values": {"infrared_active_lines": 24, "strongest_line_cm-1": 631, "its_intensity_km_per_mol": 987, "total_intensity_km_per_mol": 4428, "highest_polar_longitudinal_frequency_cm-1": 749, "lines": [{"frequency_cm-1": 52, "symmetry": "A′ (⊥ b)", "relative_intensity": 0, "raman_active": true, "kinetic_energy": "Te 87%"}, {"frequency_cm-1": 61, "symmetry": "A″ (∥ b)", "relative_intensity": 4, "raman_active": true, "kinetic_energy": "Te 49%, Ba 37%"}, {"frequency_cm-1": 72, "symmetry": "A″ (∥ b)", "relative_intensity": 6, "raman_active": true, "kinetic_energy": "Te 46%, O 30%, Ba 24%", "motion": "shifts TeO₃ groups"}, {"frequency_cm-1": 77, "symmetry": "A′ (⊥ b)", "relative_intensity": 1, "raman_active": true, "kinetic_energy": "Ba 76%, Te 17%"}, {"frequency_cm-1": 81, "symmetry": "A′ (⊥ b)", "relative_intensity": 0, "raman_active": true, "kinetic_energy": "Ba 60%, Te 34%"}, {"frequency_cm-1": 92, "symmetry": "A″ (∥ b)", "relative_intensity": 0, "raman_active": true, "kinetic_energy": "Ba 71%, Te 20%"}, {"frequency_cm-1": 102, "symmetry": "A′ (⊥ b)", "relative_intensity": 9, "raman_active": true, "kinetic_energy": "Ba 57%, Te 30%"}, {"frequency_cm-1": 114, "symmetry": "A′ (⊥ b)", "relative_intensity": 5, "raman_active": true, "kinetic_energy": "Te 48%, Ba 43%"}, {"frequency_cm-1": 115, "symmetry": "A′ (⊥ b)", "relative_intensity": 14, "raman_active": true, "kinetic_energy": "Ba 52%, Te 35%"}, {"frequency_cm-1": 163, "symmetry": "A″ (∥ b)", "relative_intensity": 1, "raman_active": true, "kinetic_energy": "O 79%", "motion": "turns TeO₃ groups"}, {"frequency_cm-1": 167, "symmetry": "A″ (∥ b)", "relative_intensity": 6, "raman_active": true, "kinetic_energy": "O 94%", "motion": "turns TeO₃ groups"}, {"frequency_cm-1": 175, "symmetry": "A″ (∥ b)", "relative_intensity": 21, "raman_active": true, "kinetic_energy": "O 91%", "motion": "turns TeO₂ groups"}, {"frequency_cm-1": 188, "symmetry": "A′ (⊥ b)", "relative_intensity": 19, "raman_active": true, "kinetic_energy": "O 89%", "motion": "turns TeO₂ groups"}, {"frequency_cm-1": 193, "symmetry": "A″ (∥ b)", "relative_intensity": 0, "raman_active": true, "kinetic_energy": "O 100%", "motion": "turns TeO₂ groups"}, {"frequency_cm-1": 195, "symmetry": "A′ (⊥ b)", "relative_intensity": 5, "raman_active": true, "kinetic_energy": "O 87%", "motion": "turns TeO₃ groups"}, {"frequency_cm-1": 305, "symmetry": "A″ (∥ b)", "relative_intensity": 4, "raman_active": true, "kinetic_energy": "O 96%", "motion": "bends TeO₃ groups"}, {"frequency_cm-1": 321, "symmetry": "A′ (⊥ b)", "relative_intensity": 22, "raman_active": true, "kinetic_energy": "O 92%", "motion": "bends TeO₃ groups"}, {"frequency_cm-1": 338, "symmetry": "A′ (⊥ b)", "relative_intensity": 34, "raman_active": true, "kinetic_energy": "O 93%", "motion": "bends TeO₂ groups"}, {"frequency_cm-1": 356, "symmetry": "A′ (⊥ b)", "relative_intensity": 24, "raman_active": true, "kinetic_energy": "O 87%", "motion": "bends TeO₃ groups"}, {"frequency_cm-1": 606, "symmetry": "A″ (∥ b)", "relative_intensity": 81, "raman_active": true, "kinetic_energy": "O 88%", "motion": "stretches Te–O antisymmetrically"}, {"frequency_cm-1": 631, "symmetry": "A′ (⊥ b)", "relative_intensity": 100, "raman_active": true, "kinetic_energy": "O 89%", "motion": "stretches Te–O antisymmetrically"}, {"frequency_cm-1": 663, "symmetry": "A′ (⊥ b)", "relative_intensity": 27, "raman_active": true, "kinetic_energy": "O 91%", "motion": "stretches Te–O symmetrically"}, {"frequency_cm-1": 674, "symmetry": "A″ (∥ b)", "relative_intensity": 47, "raman_active": true, "kinetic_energy": "O 87%", "motion": "stretches Te–O antisymmetrically"}, {"frequency_cm-1": 736, "symmetry": "A′ (⊥ b)", "relative_intensity": 18, "raman_active": true, "kinetic_energy": "O 92%", "motion": "stretches Te–O"}]}, "structure": {"cell": {"a": 4.557, "b": 5.973, "c": 7.169, "beta": 107.08}, "sites": [["Ba", "1a", 0, 0, 0], ["Ba", "1b", 0.3273, 0.5, 0.6427], ["Te", "1a", 0.7165, 0, 0.4633], ["Te", "1b", 0.604, 0.5, 0.1764], ["O", "1a", 0.2917, 0, 0.4289], ["O", "2c", 0.4915, 0.2592, 0.9894], ["O", "2c", 0.8311, 0.2358, 0.642]], "relaxed_in": "r²SCAN", "starting_structure": "a calculated one from the Alexandria database"}, "ground_state": {"method": "r²SCAN", "program": "dft", "energy_above_hull_meV_per_atom": 83, "magnetic_order": "none"}, "notes_on_the_results": {"notes": ["The second strongest line, at 606 cm⁻¹, is 81% as strong as the strongest, so a small error could make them change places.", "The Born charges, as means over directions and each element's atoms, are 2.81 for Ba, 1.92 for Te and −1.89 for O. A line's dipole needn't follow from the mean Born charges, since their principal values run from −0.65 to 3.93 for Te and from −3.66 to −1.12 for O.", "The remaining notes are on the crystal's structure and ground state.", "The crystal's relaxation began in space group P1 with 9 atoms in the primitive cell, and ended within 0.03 Å of the higher symmetry of space group Pm.", "At its size, the gap in r²SCAN is typically 20 to 40% too narrow, by our tests, and can be under half the real one."]}, "run_times": {"this_property": ["r²SCAN DFPT Γ-point phonons, permittivity and Born charges with their ground state (9 atoms, 144 k-points, further k-points of its own for the field's response): 3.1 min on 16 vCPUs (Intel Xeon)."]}}